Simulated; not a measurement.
{"what": "The passage of one Co atom through monolayer 1H-WSe₂ with O in place of one Se of the upper face.", "series": ["Metals through monolayer 1H-WSe₂ with O in place of one Se of the upper face (the metal changes)", "Co through openings in monolayer 1H-WSe₂ (the opening changes)", "Co through sheets with O in place of one chalcogen of the upper face (the sheet changes)"], "method": "Plane-wave PAW DFT in our DFT code, with a smooth cutoff about 540 eV, Gaussian smearing of 0.01 eV, a dipole correction and a search for lower electronic states at each minimum and top. Structures, and every value that names no other method, are from r²SCAN+rVV10 on Γ alone, at its own lattice constant. The values of HSE06+rVV10, rev-vdW-DF2, RPBE are single points at those structures, and not their own minima or saddles. HSE06's rVV10 has our DFT code's own fitted damping. RPBE has no dispersion. Each value under energies includes the change that r²SCAN+rVV10 gave on a Γ-centred 3×3 k-mesh. The periodic cell is neutral, with one guest, and the sheet free-standing, with no substrate, metal film or field. Energies are static, with no zero-point or thermal terms, and with collinear spin and no spin–orbit coupling.", "search": "The learned potential PET-MAD-S 1.6 proposed the structures: it dropped the atom on up to ten spots of each face (or of one, where they're alike) and put it at 16 random places in the sheet, all within 2.5 Å of the defect's middle, and relaxed 14 ways through, of which 3 had their minima relaxed in DFT. The minima and tops given here were then relaxed in r²SCAN+rVV10, with every atom free and the cell fixed, the tops by a climbing elastic band. The atom was also dropped into the widest channel, and straight over the potential's best landing, in r²SCAN+rVV10 itself. The path is the lowest over all those hops, which may be joined through copies by symmetry. Hops that looked far lower than the highest weren't climbed. No path was tried on which the atom stays behind in place of one of the sheet's, so a lower route may exist.", "lab_check": "The barriers are unchecked, as we found no measured one for a metal's passage through a known opening. Against related measurements, mostly on supported sheets or bulk crystals, r²SCAN+rVV10 missed two of our marks. Taking a top under the free atom's energy plus 0.3 eV as passable, it gave 4 of 5 reported outcomes (3 of them inferred with DFT's help), but not the only one that was blocked, Au at bilayer silica. For K on graphene it gave a binding 46% (0.46 eV) stronger, and a height just over 7% lower, than those on graphite, against marks of 25% and 7%. It met our marks on 6 bond lengths in graphene's holes (1.2% off on average; 4 are EXAFS fits of N-doped carbon powders) and on adatoms' sites and magnetism (5 of 6 right, but not Co's site).", "known_errors": "The search can miss a lower path or minimum. A second one, with other random starts and twice the effort, moved 5 of 58 random cases' barriers by over 0.1 eV: one down by 0.4 eV (53%), and four up by 8 to 14%. Another learned potential led DFT to a barrier over 0.1 eV lower in 2 of 27 (by 4 to 5%), and to such a deeper minimum in 1 of 28 (by 7% of its binding). Cells about twice as large moved 10 barriers by 0.05 eV on average (1.5% of their mean, but 45% of the smallest), and their binding energies by up to 7%, though the cases that depend most on the k-mesh weren't among them. In 4 cases VASP, on the same structures, differed by up to 0.02 eV in the barrier (at most 8%) and up to 0.13 eV in the binding energy (29% of that one).", "definitions": "A minimum counts if the guest has pulled none of the sheet's atoms from its place and lies within 3.3 Å of the defect's axis, or else only where no other was found. A landing is the lowest such one that an atom dropped from that side relaxed into, which can lie within the sheet, or at which the proposed paths stopped at over 2.2 Å from the middle on that side, if the way from there has the same top. A barrier is the path's top over that landing, so it leaves out the energy to get away again afterwards. The binding energy is the free atom's and the empty sheet's, less that of the deepest minimum that counts, which needn't lie on the path. A height is over the sheet's middle plane, as that lies about the atom. The solid metal is hcp Co.", "empty_sheet": {"cell": "W27Se53O1", "unstrained_lattice_constant_A": 3.299, "faces_are_alike": false, "widest_straight_channel_radius_to_the_nuclei_A": 1.84, "cell_moment_muB": {"r²SCAN+rVV10": 0.0, "HSE06+rVV10": 0.0, "rev-vdW-DF2": 0.0, "RPBE": 0.0}, "highest_filled_and_lowest_empty_level_from_the_upper_vacuum_eV": {"r²SCAN+rVV10": [-5.39, -3.72], "HSE06+rVV10": [-5.61, -3.57]}, "about": "This is the lowest form that was found from starts near the plain cut. One whose atoms have hopped to other sites could be lower.", "largest_move_as_the_opening_relaxed_A": 0.24}, "free_atom_moment_muB": {"r²SCAN+rVV10": 3.0, "HSE06+rVV10": 3.0, "rev-vdW-DF2": 3.0, "RPBE": 3.0}, "outcome": "In r²SCAN+rVV10 the cell's moment is 3 μB at the upper landing and 1 at the top, so the barrier assumes that the spin changes freely on the way.", "energies": {"barrier_from_above_eV": {"r²SCAN+rVV10": 1.57, "HSE06+rVV10": 2.04, "rev-vdW-DF2": 1.16, "RPBE": 1.48}, "barrier_from_below_eV": {"r²SCAN+rVV10": 1.58, "HSE06+rVV10": 1.69, "rev-vdW-DF2": 1.55, "RPBE": 1.87}, "binding_energy_eV": {"r²SCAN+rVV10": 1.82, "HSE06+rVV10": 0.81, "rev-vdW-DF2": 2.22, "RPBE": 1.19}, "top_over_the_free_atom_eV": {"r²SCAN+rVV10": -0.14, "HSE06+rVV10": 0.89, "rev-vdW-DF2": -0.53, "RPBE": 0.56}, "top_over_the_deepest_minimum_eV": {"r²SCAN+rVV10": 1.68, "HSE06+rVV10": 1.7, "rev-vdW-DF2": 1.69, "RPBE": 1.75}, "deepest_minimum_over_the_solid_metal_eV": {"r²SCAN+rVV10": 3.07}, "top_over_the_solid_metal_eV": {"r²SCAN+rVV10": 4.75}, "deepest_minimum_over_an_adatom_on_the_perfect_sheet_eV": {"r²SCAN+rVV10": -0.11, "HSE06+rVV10": -0.02, "rev-vdW-DF2": -0.15, "RPBE": 0.11}, "top_over_an_adatom_on_the_perfect_sheet_eV": {"r²SCAN+rVV10": 1.57, "HSE06+rVV10": 1.69, "rev-vdW-DF2": 1.54, "RPBE": 1.86}}, "agreement": {"barrier_from_above": "The 4 functionals span 0.88 eV (56% of r²SCAN+rVV10's value), and agree on the sign.", "binding_energy": "The 4 functionals span 1.41 eV (77% of r²SCAN+rVV10's value), and agree on the sign.", "top_over_the_free_atom": "The 4 functionals span 1.42 eV (1014% of r²SCAN+rVV10's value), and differ in sign."}, "rates": {"about": "log₁₀ of the passages a second of an atom at the upper landing, by Arrhenius's law with an assumed, and not calculated, attempt frequency of 10¹³ per second. It leaves out getting away on the far side, and the atom's leaving by easier ways.", "at_100_C": {"r²SCAN+rVV10": -8.2, "HSE06+rVV10": -14.6, "rev-vdW-DF2": -2.7, "RPBE": -7.0, "spread_in_decades": 11.9}, "at_400_C": {"r²SCAN+rVV10": 1.2, "HSE06+rVV10": -2.3, "rev-vdW-DF2": 4.3, "RPBE": 1.9, "spread_in_decades": 6.6}}, "landing_from_above": {"height_A": 2.62, "nearest_neighbours_A": {"O": [2.02], "Se": [2.41, 2.41], "W": [2.66]}, "guest_hirshfeld_moment_muB": 2.41, "guest_bader_charge_e": 0.42, "largest_move_of_a_sheet_atom_A": 0.1, "cell_moment_muB": {"r²SCAN+rVV10": 3.0, "HSE06+rVV10": 3.0, "rev-vdW-DF2": 1.0, "RPBE": 1.0}, "highest_filled_and_lowest_empty_level_from_the_upper_vacuum_eV": {"r²SCAN+rVV10": [-4.13, -3.75], "HSE06+rVV10": [-4.06, -3.59]}}, "landing_from_below": {"height_A": -2.59, "nearest_neighbours_A": {"Se": [2.21, 2.22, 2.25], "W": [2.57]}, "guest_hirshfeld_moment_muB": 1.19, "guest_bader_charge_e": 0.35, "largest_move_of_a_sheet_atom_A": 0.19, "cell_moment_muB": {"r²SCAN+rVV10": 1.0, "HSE06+rVV10": 1.0, "rev-vdW-DF2": 1.0, "RPBE": 1.0}, "highest_filled_and_lowest_empty_level_from_the_upper_vacuum_eV": {"r²SCAN+rVV10": [-4.6, -3.85], "HSE06+rVV10": [-4.62, -3.57]}}, "deepest_minimum": {"height_A": 1.2, "nearest_neighbours_A": {"O": [1.8], "W": [2.19, 2.45, 2.74], "Se": [2.3, 2.45]}, "guest_hirshfeld_moment_muB": 1.01, "guest_bader_charge_e": 0.26, "sheet_bonds_opened": ["O–W from 2.06 to 3.09 Å"], "largest_move_of_a_sheet_atom_A": 0.66, "cell_moment_muB": {"r²SCAN+rVV10": 1.0, "HSE06+rVV10": 1.0, "rev-vdW-DF2": 1.0, "RPBE": 1.0}, "highest_filled_and_lowest_empty_level_from_the_upper_vacuum_eV": {"r²SCAN+rVV10": [-5.14, -3.89], "HSE06+rVV10": [-5.43, -3.68]}}, "top_of_the_path": {"height_A": 0.04, "nearest_neighbours_A": {"W": [2.21, 2.27, 2.27], "Se": [2.42, 2.42, 2.46, 2.46]}, "guest_hirshfeld_moment_muB": 0.9, "guest_bader_charge_e": 0.17, "largest_move_of_a_sheet_atom_A": 0.43, "cell_moment_muB": {"r²SCAN+rVV10": 1.0, "HSE06+rVV10": 1.0, "rev-vdW-DF2": 1.0, "RPBE": 1.0}, "highest_filled_and_lowest_empty_level_from_the_upper_vacuum_eV": {"r²SCAN+rVV10": [-4.65, -4.06], "HSE06+rVV10": [-5.01, -3.92]}, "energy_of_bending_the_sheet_alone_eV": 3.01}, "path": {"about": "From above to below, in r²SCAN+rVV10, without the finer mesh. Energies count from the landing from above, and the images' include the smearing's entropy.", "steps": [{"minimum_eV": 0.0, "height_A": 2.62, "nearest_neighbours_A": {"O": [2.02], "Se": [2.41, 2.41], "W": [2.66]}}, {"hop": "climbed", "top_eV": 0.4, "images_height_A": [2.62, 2.4, 2.15, 1.99, 1.53, 1.25, 1.2], "images_eV": [0.21, 0.11, 0.35, 0.4, 0.3, 0.32, -0.14], "images_cell_moment_muB": [1.0, 1.0, 1.0, 1.0, 1.0, 1.0, 1.0], "its_dips_relaxed": [{"minimum_eV": 0.0, "height_A": 2.61, "nearest_neighbours_A": {"O": [2.02], "Se": [2.41, 2.41], "W": [2.66]}}]}, {"minimum_eV": -0.14, "height_A": 1.2, "nearest_neighbours_A": {"O": [1.8], "W": [2.19, 2.45, 2.74], "Se": [2.3, 2.45]}}, {"hop": "climbed", "top_eV": 1.57, "images_height_A": [1.2, 0.91, 0.04, -0.62, -1.25, -1.31], "images_eV": [-0.14, 0.56, 1.57, 0.7, 0.24, 0.18], "images_cell_moment_muB": [1.0, 1.0, 1.0, 1.0, 1.0, 1.0]}, {"minimum_eV": 0.18, "height_A": -1.31, "nearest_neighbours_A": {"Se": [2.18, 2.25, 2.37], "W": [2.19, 2.55, 2.6]}}, {"hop": "climbed", "top_eV": 0.69, "images_height_A": [-1.31, -1.46, -1.72, -2.18, -2.59], "images_eV": [0.18, 0.38, 0.69, 0.55, -0.02], "images_cell_moment_muB": [1.0, 1.0, 1.0, 1.0, 1.0]}, {"minimum_eV": -0.02, "height_A": -2.59, "nearest_neighbours_A": {"Se": [2.21, 2.22, 2.25], "W": [2.57]}}], "crosses_this_far_from_the_axis_A": 2.0, "higher_paths_tops_eV": [1.77, 2.33]}, "structures": {"about": "Cartesian positions in Å, from r²SCAN+rVV10, of the guest and of 24 of the sheet's atoms about its way.", "cell": [[14.846, 8.572, 0.0], [-14.846, 8.572, 0.0], [0.0, 0.0, 17.0]], "empty": ["W 3.28 -1.89 -0.03", "W 1.55 0.89 -0.09", "Se 3.20 0.01 1.63", "Se 3.30 0.01 -1.69", "W -1.55 0.89 -0.09", "O 0.00 0.00 0.94", "Se 0.00 0.00 -1.90", "W -3.29 3.79 0.00", "Se -1.61 2.77 1.63", "Se -1.66 2.85 -1.69", "W 0.00 3.79 -0.03", "Se 1.61 2.77 1.63", "Se 1.66 2.85 -1.69", "Se 0.00 5.67 1.67", "Se 0.00 5.72 -1.66", "W 3.29 3.79 0.00", "W -3.28 -1.89 -0.03", "Se -1.59 -2.78 1.63", "Se -1.64 -2.86 -1.69", "W 0.00 -1.79 -0.09", "Se 1.59 -2.78 1.63", "Se 1.64 -2.86 -1.69", "Se -3.20 0.01 1.63", "Se -3.30 0.01 -1.69"], "landing_from_above": ["Co 1.09 0.63 2.55", "W 3.27 -1.90 -0.01", "W 1.55 0.90 -0.06", "Se 3.25 -0.04 1.71", "Se 3.29 0.02 -1.67", "W -1.57 0.90 -0.09", "O -0.03 -0.02 1.00", "Se 0.01 0.01 -1.86", "W -3.29 3.79 0.00", "Se -1.62 2.77 1.64", "Se -1.66 2.85 -1.69", "W -0.01 3.79 -0.01", "Se 1.59 2.83 1.71", "Se 1.66 2.84 -1.67", "Se -0.01 5.69 1.67", "Se 0.00 5.71 -1.66", "W 3.31 3.78 0.01", "W -3.28 -1.89 -0.03", "Se -1.60 -2.78 1.63", "Se -1.63 -2.86 -1.70", "W 0.00 -1.81 -0.09", "Se 1.59 -2.78 1.64", "Se 1.64 -2.86 -1.69", "Se -3.21 0.01 1.63", "Se -3.30 0.02 -1.70"], "landing_from_below": ["Co 1.66 1.01 -2.74", "W 3.26 -1.92 -0.05", "W 1.52 0.91 -0.18", "Se 3.16 0.02 1.55", "Se 3.40 -0.05 -1.78", "W -1.55 0.90 -0.11", "O 0.02 0.00 0.88", "Se -0.12 -0.09 -2.01", "W -3.29 3.79 0.01", "Se -1.60 2.76 1.62", "Se -1.67 2.85 -1.71", "W -0.01 3.79 -0.05", "Se 1.61 2.75 1.57", "Se 1.67 3.00 -1.79", "Se 0.00 5.66 1.67", "Se -0.01 5.75 -1.66", "W 3.32 3.80 -0.01", "W -3.28 -1.90 -0.02", "Se -1.59 -2.77 1.63", "Se -1.65 -2.89 -1.69", "W 0.01 -1.81 -0.11", "Se 1.59 -2.78 1.62", "Se 1.63 -2.89 -1.71", "Se -3.19 0.01 1.63", "Se -3.32 0.01 -1.69"], "deepest_minimum": ["Co -0.24 1.36 1.25", "W 3.35 -1.91 -0.03", "W 1.81 0.77 0.05", "Se 3.43 -0.08 1.73", "Se 3.36 -0.02 -1.73", "W -1.92 1.04 -0.12", "O 0.51 -0.28 1.26", "Se -0.05 0.06 -1.62", "W -3.35 3.83 -0.03", "Se -1.79 2.98 1.81", "Se -1.67 2.96 -1.69", "W -0.04 3.84 0.12", "Se 1.68 2.79 1.76", "Se 1.62 2.79 -1.53", "Se -0.01 5.76 1.74", "Se 0.00 5.69 -1.62", "W 3.30 3.78 0.05", "W -3.30 -1.85 -0.02", "Se -1.61 -2.75 1.66", "Se -1.59 -2.81 -1.64", "W 0.09 -1.85 0.02", "Se 1.71 -2.86 1.67", "Se 1.65 -2.85 -1.67", "Se -3.38 0.03 1.63", "Se -3.43 -0.05 -1.82"], "top_of_the_path": ["Co 0.00 2.00 -0.01", "W 3.35 -1.92 -0.04", "W 1.82 0.66 -0.09", "Se 3.33 -0.09 1.72", "Se 3.43 -0.08 -1.79", "W -1.82 0.66 -0.09", "O 0.00 -0.12 0.93", "Se 0.00 -0.05 -1.86", "W -3.33 3.82 0.01", "Se -1.62 2.80 1.60", "Se -1.65 2.86 -1.63", "W 0.00 4.22 0.00", "Se 1.62 2.80 1.60", "Se 1.65 2.86 -1.63", "Se 0.00 5.90 1.79", "Se 0.00 5.93 -1.75", "W 3.33 3.82 0.01", "W -3.35 -1.92 -0.04", "Se -1.61 -2.79 1.62", "Se -1.66 -2.88 -1.70", "W 0.00 -1.83 -0.10", "Se 1.61 -2.79 1.62", "Se 1.66 -2.88 -1.70", "Se -3.33 -0.09 1.72", "Se -3.43 -0.08 -1.79"]}, "run_times": ["relaxation with r²SCAN+rVV10 in our DFT code (3 atoms): 8 s on 8 vCPUs (AMD EPYC).", "starting structures, relaxed by the learned potential PET-MAD-S 1.6 (81 atoms): 41 s on 4 vCPUs (AMD EPYC).", "r²SCAN+rVV10 relaxations in our DFT code, with searches for lower electronic states, 21 runs (81 to 82 atoms): 166 to 1,158 s each on 16 vCPUs (AMD EPYC, Intel Xeon).", "a search for resting places and paths, by the learned potential PET-MAD-S 1.6 (82 atoms): 1,378 s on 8 vCPUs (AMD EPYC).", "r²SCAN+rVV10 climbing elastic band in our DFT code, with a search for lower electronic states at its top, 10 runs (82 atoms): 1,992 to 6,347 s each on 16 vCPUs (AMD EPYC, Intel Xeon).", "single points in our DFT code, with searches for lower electronic states, by r²SCAN+rVV10, rev-vdW-DF2, RPBE, 6 runs (1 to 82 atoms): 204 to 1,870 s each on 16 vCPUs (AMD EPYC).", "HSE06+rVV10 single point in our DFT code, started from r²SCAN+rVV10's, with searches for lower electronic states, 6 runs (1 to 82 atoms): 25 to 125 s each on one H200.", "single points in our DFT code, with searches for lower electronic states, by r²SCAN+rVV10 (81 atoms): 368 s on 16 vCPUs (AMD EPYC).", "r²SCAN+rVV10 relaxation of the solid metal in our DFT code (2 atoms): 16 s on 8 vCPUs (AMD EPYC)."]}